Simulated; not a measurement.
{"formula": "BaPd6Ga4", "space_group": "P-6m2", "property": "relaxed structure and formation energy", "method": {"name": "r²SCAN", "program": "dft", "known_error": "On alloys and other crystals with few anions or none in our tests, it missed measured formation enthalpies by 0.05 eV per atom and volumes by 1.5% on average. Its competing phases and elements may have used any of our builds. Put on one zero, their energies agreed within 0.13 meV per atom in nine of ten, but about one magnetic run in fifty ended in another state."}, "notes": ["A learned potential took the relaxation's first steps, and DFT finished it. No distortion of lower symmetry was looked for, except any that an order of spins or orbitals brings, so the crystal may be unstable against one.", "The hull is built from a list of measured and predicted phases of these elements, in the same method. Most of those were relaxed by a learned potential and then loosely by DFT, which in a few left the potential's cell as it was.", "In our tests the cohesive energies of 22 transition metals missed by 0.4 eV per atom on average, and a compound carries its elements' errors in proportion.", "The states at the Fermi level are averaged over about 0.1 eV.", "A label such as Pd1 counts that element's sites, in the structure's order.", "The formation energy is relative to bcc Ba, fcc Pd (ferromagnetic in r²SCAN, unlike the real metal; the moments lower that metal by about 10 meV per Pd atom) and α-Ga.", "Our list of phases has no other structure of this formula, so none was compared."], "values": {"formation_energy_eV_per_atom": -0.699, "energy_above_hull_meV_per_atom": 20, "cohesive_energy_eV_per_atom": 4.15, "band_gap_eV": 0.0, "states_at_fermi_level_per_eV_per_atom": 0.41, "unenhanced_sommerfeld_coefficient_mJ_per_K2_per_mol_of_atoms": 0.98, "density_g_per_cm3": 9.27, "volume_Å3_per_atom": 17.17, "magnetic_order": "none", "dimensions_of_bonding": 3, "is_polar": false, "nearest_neighbours_Å": {"Pd–Ga": 2.55, "Ba–Pd": 3.29}, "neighbours": {"Ba": "12 Pd (6 at 3.29 and 6 at 3.71 Å) and 6 Ga at 3.30 Å", "Pd1": "5 Ga (1 at 2.55 and 4 at 2.61 Å), 6 Pd (2 at 2.96 and 4 at 3.01 Å) and 2 Ba at 3.71 Å", "Pd2": "4 Ga (2 at 2.59 and 2 at 2.62 Å), 6 Pd (2 at 2.86 and 4 at 3.01 Å) and 2 Ba at 3.29 Å [distorted cuboctahedron]", "Ga1": "9 Pd (3 at 2.55 and 6 at 2.59 Å) [tricapped trigonal prism]", "Ga2": "6 Pd (4 at 2.61 and 2 at 2.62 Å), 2 Ga at 2.83 Å and 2 Ba at 3.30 Å"}, "lowest_mixture_of_other_formulas": [{"formula": "BaPd3Ga2", "space_group": "Imma", "share_of_atoms": 0.545, "formation_energy_eV_per_atom": -0.776, "structure_is_from": "our own calculations"}, {"formula": "Pd2Ga", "space_group": "Pnma", "share_of_atoms": 0.273, "formation_energy_eV_per_atom": -0.645, "structure_is_from": "the Materials Project"}, {"formula": "PdGa", "space_group": "P2_13", "share_of_atoms": 0.182, "formation_energy_eV_per_atom": -0.656, "structure_is_from": "the Materials Project"}], "energy_above_that_mixture_meV_per_atom": 20}, "structure": {"cell": {"a": 7.38, "c": 4.004}, "sites": [["Ba", "1a", 0, 0, 0], ["Pd", "3j", 0.5329, 0.4671, 0], ["Pd", "3k", 0.2042, 0.7958, 0.5], ["Ga", "1c", "1/3", "2/3", 0], ["Ga", "3k", 0.7945, 0.2055, 0.5]], "relaxed_in": "r²SCAN", "before_relaxation": {"source": "a calculated one from the Alexandria database", "space_group": "P-6m2", "cell": {"a": 7.458, "c": 4.034}, "sites": [["Ba", "1a", 0, 0, 0], ["Pd", "3j", 0.5336, 0.4664, 0], ["Pd", "3k", 0.2041, 0.7959, 0.5], ["Ga", "1c", "1/3", "2/3", 0], ["Ga", "3k", 0.7956, 0.2044, 0.5]]}}, "notes_on_the_results": {"notes": ["The relaxed crystal is itself among the listed phases, one from Alexandria.", "No lower state came from starting with parallel spins."]}, "run_times": {"relaxation_and_ground_state": ["The learned potential PET-MAD, first guess at the structure, which DFT may not use (11 atoms): 13 s on 4 vCPUs (AMD EPYC).", "r²SCAN single point, 5 runs (11 atoms): from 12 s (225 k-points, light settings) to 35 s (225 k-points, spin-polarised, light settings) on 4 vCPUs (AMD EPYC), summing to 2.2 min.", "r²SCAN relaxation (11 atoms, 225 k-points, 5 steps): 25 s on 4 vCPUs (AMD EPYC).", "r²SCAN single point with band energies (11 atoms, 270 k-points, bands at 120 k-points): 23 s on 16 vCPUs (AMD EPYC).", "Together these used 17 vCPU-minutes."]}}